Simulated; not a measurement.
{"formula": "MgV4O8", "space_group": "C2", "property": "a calculation that gave no result", "of": {"calculation": "magnetocrystalline anisotropy", "settings": {"functional": "r2SCAN", "self-consistent": false}}, "method": {"name": "magnetocrystalline anisotropy, for the crystal as relaxed in r²SCAN+U (U = 1 eV on V)", "program": "dft"}, "notes": ["The remaining notes are on the crystal's structure and ground state.", "The crystal's structure is within 0.1 Å of space group Imm2.", "In our tests on oxides, the gap in r²SCAN with a U missed measured ones by 0.5 eV on average, and was about as often too wide as too narrow.", "r²SCAN+U can choose the wrong magnetic order, or give one to a crystal that really has none."], "caution": "The crystal's structure or ground state is in some doubt; see the notes after the results.", "structure": {"cell": {"a": 8.502, "b": 7.995, "c": 5.974, "beta": 134.23}, "sites": [["Mg", "2a", 0, 0, 0], ["V", "4c", 0.0001, 0.3904, 0.7513], ["V", "4c", 0.2424, 0.1174, 0.7447], ["O", "4c", 0.0023, 0.1365, 0.7278], ["O", "4c", 0.0034, 0.6107, 0.2258], ["O", "4c", 0.2076, 0.3811, 0.2069], ["O", "4c", 0.222, 0.369, 0.7202]], "relaxed_in": "r²SCAN+U (U = 1 eV on V)", "starting_structure": "a calculated one from the Materials Project"}, "ground_state": {"method": "r²SCAN+U", "program": "dft", "energy_above_hull_meV_per_atom": 83, "magnetic_order": "antiferromagnetic"}, "notes_on_the_results": {"notes": ["The anisotropy is not settled, since the spins' response to spin–orbit coupling comes out unstable. An unstable response may be the method's fault, or the calculated collinear order may be no minimum.", "The remaining notes are on the crystal's structure and ground state.", "The crystal's relaxation began in space group P1 with 13 atoms in the primitive cell, and ended within 0.03 Å of the higher symmetry of space group C2.", "Another structure of this formula, one from the Materials Project in space group C2/m, lies 16 meV per atom below the crystal."]}, "run_times": {"this_calculation": ["r²SCAN single point with force-theorem magnetic anisotropy, stopped by an error, 3 runs (26 atoms, 60 k-points, spin-polarised): 2.0 to 4.3 min each on 16 vCPUs (AMD EPYC), summing to 8.4 min."]}}